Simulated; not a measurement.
{"material": "Hf₂Ni on 4H-SiC(000-1)", "family": "contacts to silicon carbide", "design": {"semiconductor": "4H-SiC", "face": "(000-1)", "contact": "Hf2Ni"}, "name": "Hf₂Ni on 4H-SiC(000-1)", "semiconductor": "4H-SiC", "semiconductor_face": "(000-1)", "contact": "Hf2Ni", "contact_structure": "relaxed from COD 1524523", "contact_space_group": "I4/mcm", "spin": "none, so any magnetic order is left out", "terminating_element": null, "segregated_element": null, "method": "Periodic cells of alternating semiconductor and contact, each with two interfaces and its own orientation of the contact, which takes the strain. The learned potential PET-MAD chose each cell's endings and arrangement. Our DFT code then relaxed all but the semiconductor's middle in r²SCAN (PAW, 480 eV). A barrier joins r²SCAN's Fermi level to the bulk's HSE06 band edges through the electrostatic potential in that middle, with spin–orbit coupling in the valence edge. It is the named face's, and the interface energy is the mean of that face's and the opposite one's. The interface energy is against the bulk semiconductor and the strained contact, whose strain energy is the learned potential's, at the chemical potentials given, which are in the middle of any range that is left free, and against the pure element for any added atoms. That with no reservoir has each cell at the potentials that favour it least, of those that the two crystals allow. A relaxation has settled once its forces are under 0.12 eV/Å and the next step promises under 0.03 eV, or once they are under 0.35 eV/Å and two steps have gained under 0.03 eV.", "check_against_measurements": {"summary": "This method failed its comparison with measurements on such contacts. Against 8 published barriers of cleanly laid or reacted contacts on bare 6H-SiC, it was 0.39 eV off (root mean square), and 0.18 eV too high on average. Seven more, on oxygen-covered 3C-SiC, were 0.71 eV too low. Over all 15, the difference between two contacts was 0.51 eV off, which is worse than the 0.41 eV of predicting none, and had the right sign in only 12 of 23 pairs that differ by 0.2 eV or more. Most compounds, and interface energies, are unchecked. The calculated gaps are 0.11 to 0.14 eV under the measured ones in Hara's thesis (Kyoto University). So these values are this method's, and aren't known to be a real contact's.", "properties": {}}, "notes": ["on this polar face the barrier is rough, as the potential's slope in the semiconductor's middle is followed in a straight line to the face", "every interface is clean and at 0 K; the search lets the outer 3 to 4 Å of each crystal mix, which for a reactive metal can take up most or all of the contact, as that may be only 11 Å thick", "the search is short and can miss the lowest arrangement, and the barriers have no image lowering or band bending", "the k-mesh is shifted to leave out the zone's centre, so states at a band's very edge aren't sampled; a negative barrier means that the Fermi level lies in the band, and its size is rough", "VASP supplied the band edges' small steps from the k-mesh to the true extrema, and the spin–orbit shift", "the search could add or remove outer atoms, so the element that meets the contact needn't be the one that usually ends this face"], "caution": "Some of these results are doubtful; see the notes after them.", "electron_barrier_eV": 1.55, "hole_barrier_eV": 1.58, "hse06_band_gap_eV": 3.14, "interface_energy_J_per_m2": 0.58, "interface_energy_with_no_reservoir_J_per_m2": 1.0, "values_are": "means over the cells", "cells_without_a_result": 0, "barrier_standard_error_eV": 0.67, "barrier_standard_error_is": "from these cells' scatter", "chemical_potentials_against_the_elements_eV": {"Si": -0.36, "C": -0.36, "Hf": -0.24, "Ni": -0.48}, "cells": [{"contact_face": "(110)", "contact_strains_percent": [2.4, 1.8], "area_angstrom2": 24.6, "formula": "C24Hf17Ni6Si26", "electron_barrier_eV": 0.88, "hole_barrier_eV": 2.25, "interface_energy_J_per_m2": 0.51, "rough_electron_barrier_at_the_opposite_face_eV": 1.39, "k_mesh": [6, 6, 1], "largest_force_eV_per_angstrom": 0.068, "relaxation_settled": true, "thickest_mixed_layer_angstrom": 2.1, "contact_atoms": 23, "contact_atoms_over_3.6_angstrom_from_the_semiconductors": 15, "structure_from_the_learned_potential": {"lattice_angstrom": [[4.614, 2.664, 0.0], [-4.614, 2.664, 0.0], [-1.492, 0.667, 39.099]], "species": ["Hf", "Ni", "Ni", "Hf", "Hf", "Hf", "Si", "Si", "Si", "C", "C", "C", "Si", "Si", "Si", "C", "C", "C", "Si", "Si", "Si", "C", "C", "C", "Si", "Si", "Si", "C", "C", "C", "Si", "Si", "Si", "C", "C", "C", "Si", "Si", "Si", "C", "C", "C", "Si", "Si", "Si", "C", "C", "C", "Si", "Si", "Si", "C", "C", "C", "Hf", "Hf", "Si", "Si", "Hf", "Hf", "Hf", "Hf", "Ni", "Ni", "Hf", "Hf", "Hf", "Hf", "Ni", "Ni", "Hf", "Hf", "Hf"], "cartesian_positions_angstrom": [[-2.303, 2.23, -15.172], [2.314, 2.229, -14.5], [0.007, 0.899, -14.5], [0.015, 3.57, -13.241], [-3.055, 3.531, -12.429], [-1.55, 0.922, -12.428], [1.489, 2.696, -10.379], [0.001, 5.273, -10.378], [-1.488, 2.695, -10.373], [3.077, 3.552, -9.796], [-3.076, 3.556, -9.796], [0.0, 3.554, -9.69], [3.075, 3.556, -7.887], [-3.076, 3.556, -7.887], [-0.001, 3.556, -7.827], [-0.001, 1.77, -7.257], [3.067, 1.785, -7.256], [-3.069, 1.784, -7.257], [0.001, 1.772, -5.351], [1.543, 4.444, -5.351], [-1.542, 4.444, -5.351], [1.538, 0.889, -4.723], [-1.538, 0.889, -4.723], [0.001, 3.552, -4.731], [1.538, 0.888, -2.832], [-1.538, 0.888, -2.832], [0.0, 3.552, -2.832], [-1.538, 2.664, -2.209], [0.0, 0.0, -2.209], [1.538, 2.664, -2.209], [-1.538, 2.664, -0.315], [0.0, 0.0, -0.315], [1.538, 2.664, -0.315], [1.538, 0.888, 0.315], [-1.538, 0.888, 0.315], [0.0, 3.552, 0.315], [1.538, 0.888, 2.203], [-1.538, 0.888, 2.203], [0.0, 3.552, 2.203], [0.0, 1.776, 2.826], [1.538, 4.44, 2.826], [-1.538, 4.44, 2.826], [0.0, 1.774, 4.701], [1.539, 4.438, 4.723], [-1.539, 4.44, 4.716], [1.527, 0.889, 5.354], [-1.529, 0.895, 5.349], [0.002, 3.54, 5.348], [-0.054, 3.496, 7.222], [-1.473, 0.869, 7.23], [1.524, 0.952, 7.236], [1.593, 2.677, 7.887], [-0.016, 5.274, 7.892], [-1.574, 2.692, 7.896], [1.504, 4.426, 9.244], [-1.548, 4.344, 10.076], [0.748, 2.873, 11.278], [-1.414, 1.594, 11.284], [-3.769, 2.898, 12.083], [2.376, 2.871, 13.592], [-0.732, 2.933, 13.617], [-3.792, 2.908, 15.023], [-1.487, 1.572, 15.807], [0.824, 2.907, 15.807], [-1.487, 4.242, 16.52], [1.577, 4.26, 18.016], [0.065, 1.551, 18.015], [-1.489, 4.239, 19.494], [0.819, 2.902, 20.222], [-1.488, 1.57, 20.223], [-3.794, 2.904, 20.96], [-0.729, 2.918, 22.43], [2.374, 2.872, 22.43]]}, "structure_relaxed_in_r2scan": {"lattice_angstrom": [[4.614, 2.664, 0.0], [-4.614, 2.664, 0.0], [-1.527, 0.658, 39.081]], "species": ["Hf", "Ni", "Ni", "Hf", "Hf", "Hf", "Si", "Si", "Si", "C", "C", "C", "Si", "Si", "Si", "C", "C", "C", "Si", "Si", "Si", "C", "C", "C", "Si", "Si", "Si", "C", "C", "C", "Si", "Si", "Si", "C", "C", "C", "Si", "Si", "Si", "C", "C", "C", "Si", "Si", "Si", "C", "C", "C", "Si", "Si", "Si", "C", "C", "C", "Hf", "Hf", "Si", "Si", "Hf", "Hf", "Hf", "Hf", "Ni", "Ni", "Hf", "Hf", "Hf", "Hf", "Ni", "Ni", "Hf", "Hf", "Hf"], "cartesian_positions_angstrom": [[-2.291, 2.242, -15.168], [2.318, 2.238, -14.506], [0.019, 0.899, -14.502], [0.042, 3.57, -13.244], [-3.053, 3.523, -12.41], [-1.547, 0.921, -12.412], [1.471, 2.705, -10.406], [0.001, 5.251, -10.403], [-1.478, 2.698, -10.376], [3.076, 3.548, -9.799], [-3.079, 3.555, -9.8], [0.0, 3.552, -9.663], [3.075, 3.549, -7.894], [-3.078, 3.552, -7.894], [-0.001, 3.552, -7.822], [-0.001, 1.765, -7.247], [3.065, 1.78, -7.246], [-3.067, 1.781, -7.248], [-0.001, 1.769, -5.353], [1.543, 4.442, -5.354], [-1.545, 4.443, -5.352], [1.537, 0.887, -4.716], [-1.538, 0.888, -4.716], [-0.001, 3.552, -4.726], [1.538, 0.888, -2.832], [-1.538, 0.888, -2.832], [0.0, 3.552, -2.832], [-1.538, 2.664, -2.209], [0.0, 0.0, -2.209], [1.538, 2.664, -2.209], [-1.538, 2.664, -0.315], [0.0, 0.0, -0.315], [1.538, 2.664, -0.315], [1.538, 0.888, 0.315], [-1.538, 0.888, 0.315], [0.0, 3.552, 0.315], [1.538, 0.888, 2.203], [-1.538, 0.888, 2.203], [0.0, 3.552, 2.203], [0.0, 1.776, 2.826], [1.538, 4.44, 2.826], [-1.538, 4.44, 2.826], [0.002, 1.771, 4.706], [1.539, 4.435, 4.726], [-1.538, 4.437, 4.72], [1.53, 0.887, 5.353], [-1.527, 0.891, 5.35], [0.0, 3.536, 5.345], [-0.044, 3.498, 7.228], [-1.479, 0.86, 7.238], [1.528, 0.941, 7.243], [1.58, 2.674, 7.88], [-0.011, 5.268, 7.892], [-1.568, 2.681, 7.896], [1.519, 4.424, 9.263], [-1.513, 4.348, 10.128], [0.766, 2.871, 11.32], [-1.403, 1.608, 11.314], [-3.772, 2.893, 12.117], [2.381, 2.898, 13.636], [-0.741, 2.962, 13.644], [-3.796, 2.935, 15.064], [-1.492, 1.603, 15.822], [0.82, 2.941, 15.818], [-1.492, 4.27, 16.547], [1.564, 4.301, 18.028], [0.063, 1.586, 18.021], [-1.499, 4.266, 19.505], [0.81, 2.934, 20.217], [-1.492, 1.598, 20.215], [-3.8, 2.927, 20.956], [-0.746, 2.921, 22.41], [2.342, 2.914, 22.408]]}}, {"contact_face": "(100)", "contact_strains_percent": [1.8, -3.5], "area_angstrom2": 32.8, "formula": "C29Hf18Ni8Si30", "electron_barrier_eV": 2.23, "hole_barrier_eV": 0.91, "interface_energy_J_per_m2": 0.66, "rough_electron_barrier_at_the_opposite_face_eV": 0.99, "k_mesh": [6, 4, 1], "largest_force_eV_per_angstrom": 0.099, "relaxation_settled": true, "thickest_mixed_layer_angstrom": 0.0, "contact_atoms": 26, "contact_atoms_over_3.6_angstrom_from_the_semiconductors": 16, "structure_from_the_learned_potential": {"lattice_angstrom": [[4.614, 2.664, 0.0], [-3.076, 5.327, 0.0], [1.59, 1.001, 33.143]], "species": ["Hf", "Hf", "Ni", "Ni", "Hf", "Hf", "Hf", "Hf", "C", "Si", "Si", "Si", "Si", "C", "C", "C", "C", "Si", "Si", "Si", "Si", "C", "C", "C", "C", "Si", "Si", "Si", "Si", "C", "C", "C", "C", "Si", "Si", "Si", "Si", "C", "C", "C", "C", "Si", "Si", "Si", "Si", "C", "C", "C", "C", "Si", "Si", "Si", "Si", "C", "C", "C", "C", "Si", "Si", "Si", "Si", "C", "C", "C", "C", "Si", "Si", "Hf", "Hf", "Ni", "Ni", "Hf", "Hf", "Hf", "Hf", "Ni", "Ni", "Hf", "Hf", "Hf", "Hf", "Ni", "Ni", "Hf", "Hf"], "cartesian_positions_angstrom": [[-0.673, 2.781, -13.175], [0.639, 5.895, -13.162], [1.527, 1.666, -12.072], [3.842, 3.006, -12.083], [1.708, 4.188, -10.955], [-1.755, 4.495, -10.894], [0.035, 6.819, -9.956], [-0.029, 1.853, -9.935], [-0.033, 4.045, -9.657], [3.011, 3.539, -7.92], [1.645, 6.186, -7.926], [-1.58, 6.176, -7.874], [-0.002, 3.706, -7.844], [-0.031, 1.833, -7.341], [0.013, 7.068, -7.322], [1.562, 4.452, -7.185], [-1.557, 4.459, -7.161], [0.009, 7.09, -5.39], [-0.009, 1.79, -5.391], [1.55, 4.441, -5.322], [-1.549, 4.446, -5.309], [1.531, 6.214, -4.71], [1.533, 0.907, -4.742], [3.091, 3.541, -4.743], [-0.0, 3.552, -4.723], [1.538, 6.215, -2.832], [1.538, 0.888, -2.832], [3.076, 3.552, -2.832], [0.0, 3.552, -2.832], [3.076, 5.327, -2.209], [0.0, 5.327, -2.209], [0.0, 0.0, -2.209], [1.538, 2.664, -2.209], [3.076, 5.327, -0.315], [0.0, 5.327, -0.315], [0.0, 0.0, -0.315], [1.538, 2.664, -0.315], [1.538, 6.215, 0.315], [1.538, 0.888, 0.315], [3.076, 3.552, 0.315], [0.0, 3.552, 0.315], [1.538, 6.215, 2.203], [1.538, 0.888, 2.203], [3.076, 3.552, 2.203], [0.0, 3.552, 2.203], [0.0, 7.103, 2.826], [0.0, 1.776, 2.826], [1.538, 4.44, 2.826], [-1.538, 4.44, 2.826], [0.0, 7.1, 4.726], [-0.002, 1.777, 4.726], [1.542, 4.435, 4.725], [-1.54, 4.444, 4.725], [1.542, 6.208, 5.353], [1.534, 0.891, 5.354], [3.077, 3.546, 5.353], [-0.004, 3.558, 5.352], [0.007, 3.555, 7.246], [1.546, 6.216, 7.248], [1.507, 0.912, 7.259], [3.084, 3.511, 7.258], [-0.014, 5.348, 7.849], [-1.524, 2.639, 7.849], [-3.068, 5.307, 7.867], [1.527, 2.678, 7.866], [-0.148, 5.652, 9.722], [-1.328, 2.37, 9.723], [1.435, 2.907, 10.082], [-2.911, 5.105, 10.086], [1.569, 5.336, 11.215], [-0.738, 4.011, 11.216], [-0.849, 1.549, 12.303], [-0.619, 6.476, 12.309], [0.928, 3.791, 13.46], [-2.404, 4.236, 13.464], [0.8, 1.349, 14.506], [3.106, 2.683, 14.506], [-0.101, 5.579, 15.61], [-1.37, 2.447, 15.612], [-2.912, 5.116, 16.718], [1.441, 2.906, 16.722], [1.571, 5.341, 17.801], [-0.737, 4.009, 17.798], [-0.868, 1.564, 18.886], [-0.601, 6.453, 18.88]]}, "structure_relaxed_in_r2scan": {"lattice_angstrom": [[4.614, 2.664, 0.0], [-3.076, 5.327, 0.0], [1.6, 0.996, 33.128]], "species": ["Hf", "Hf", "Ni", "Ni", "Hf", "Hf", "Hf", "Hf", "C", "Si", "Si", "Si", "Si", "C", "C", "C", "C", "Si", "Si", "Si", "Si", "C", "C", "C", "C", "Si", "Si", "Si", "Si", "C", "C", "C", "C", "Si", "Si", "Si", "Si", "C", "C", "C", "C", "Si", "Si", "Si", "Si", "C", "C", "C", "C", "Si", "Si", "Si", "Si", "C", "C", "C", "C", "Si", "Si", "Si", "Si", "C", "C", "C", "C", "Si", "Si", "Hf", "Hf", "Ni", "Ni", "Hf", "Hf", "Hf", "Hf", "Ni", "Ni", "Hf", "Hf", "Hf", "Hf", "Ni", "Ni", "Hf", "Hf"], "cartesian_positions_angstrom": [[-0.678, 2.769, -13.155], [0.624, 5.923, -13.19], [1.524, 1.664, -12.074], [3.839, 3.0, -12.092], [1.7, 4.135, -11.023], [-1.791, 4.468, -10.876], [0.018, 6.781, -9.94], [-0.012, 1.852, -9.909], [-0.034, 4.055, -9.674], [2.997, 3.535, -7.948], [1.667, 6.204, -7.928], [-1.58, 6.182, -7.87], [0.002, 3.731, -7.855], [-0.038, 1.838, -7.355], [0.018, 7.067, -7.327], [1.563, 4.463, -7.196], [-1.544, 4.471, -7.155], [0.008, 7.088, -5.385], [-0.01, 1.789, -5.391], [1.55, 4.442, -5.332], [-1.545, 4.446, -5.308], [1.533, 6.215, -4.71], [1.533, 0.906, -4.739], [3.089, 3.541, -4.745], [0.003, 3.551, -4.722], [1.538, 6.215, -2.832], [1.538, 0.888, -2.832], [3.076, 3.552, -2.832], [0.0, 3.552, -2.832], [3.076, 5.327, -2.209], [0.0, 5.327, -2.209], [0.0, 0.0, -2.209], [1.538, 2.664, -2.209], [3.076, 5.327, -0.315], [0.0, 5.327, -0.315], [0.0, 0.0, -0.315], [1.538, 2.664, -0.315], [1.538, 6.215, 0.315], [1.538, 0.888, 0.315], [3.076, 3.552, 0.315], [0.0, 3.552, 0.315], [1.538, 6.215, 2.203], [1.538, 0.888, 2.203], [3.076, 3.552, 2.203], [0.0, 3.552, 2.203], [0.0, 7.103, 2.826], [0.0, 1.776, 2.826], [1.538, 4.44, 2.826], [-1.538, 4.44, 2.826], [0.001, 7.101, 4.726], [-0.001, 1.777, 4.726], [1.543, 4.437, 4.727], [-1.537, 4.445, 4.727], [1.545, 6.212, 5.352], [1.536, 0.894, 5.352], [3.08, 3.546, 5.352], [0.001, 3.558, 5.352], [0.015, 3.557, 7.25], [1.55, 6.225, 7.249], [1.513, 0.913, 7.257], [3.085, 3.517, 7.257], [-0.006, 5.352, 7.84], [-1.519, 2.645, 7.841], [-3.063, 5.316, 7.887], [1.535, 2.68, 7.887], [-0.124, 5.609, 9.716], [-1.353, 2.412, 9.716], [1.429, 2.921, 10.112], [-2.905, 5.096, 10.111], [1.569, 5.342, 11.231], [-0.737, 4.01, 11.226], [-0.847, 1.531, 12.292], [-0.632, 6.491, 12.294], [0.907, 3.827, 13.455], [-2.382, 4.199, 13.457], [0.795, 1.348, 14.493], [3.106, 2.678, 14.491], [-0.114, 5.581, 15.604], [-1.367, 2.442, 15.61], [-2.916, 5.097, 16.69], [1.437, 2.917, 16.686], [1.564, 5.341, 17.788], [-0.733, 4.006, 17.791], [-0.876, 1.578, 18.854], [-0.597, 6.452, 18.842]]}}], "notes_on_the_results": {"notes": ["in 1 of its 2 cells the two crystals have mixed, so the interface isn't abrupt: the barrier there is that of the mixed layer found, and not of the contact's own crystal and face, and the interface energy includes the heat of that reaction, as far as this thin cell and short search let it go", "the search could add or remove atoms at the chemical potentials given, as if from a reservoir, and the interface energy includes what that gained; had the two crystals been their only source, with pure elements left over, the same cells would give 1.00 J/m², or less if those elements reacted in turn"]}, "run_times": ["structure search with the learned potential PET-MAD, 3 runs (73 to 138 atoms): 398 to 717 s each on 16 vCPUs (AMD EPYC, Intel Xeon).", "r²SCAN relaxation in our DFT code, 2 runs (73 to 85 atoms): 74 to 290 s each on 16 vCPUs (Intel Xeon).", "r²SCAN single point in our DFT code (73 atoms): 427 s on 16 vCPUs (Intel Xeon).", "r²SCAN single point in our DFT code (85 atoms): 112 s on 16 vCPUs (Intel Xeon)."]}